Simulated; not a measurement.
{"formula": "BaMoN3", "space_group": "C2/m", "property": "relaxed structure and formation energy", "method": {"name": "r²SCAN", "program": "dft", "known_error": "On compounds other than oxides and halides in our tests, it missed measured formation enthalpies by 0.06 eV per atom and volumes by 1.6% on average. Its competing phases and elements may have used any of our builds. Put on one zero, their energies agreed within 0.13 meV per atom in nine of ten, but about one magnetic run in fifty ended in another state."}, "notes": ["The hull is built from a list of measured and predicted phases of these elements, in the same method. Most of those were relaxed by a learned potential and then loosely by DFT, which in a few left the potential's cell as it was.", "In our tests the cohesive energies of 22 transition metals missed by 0.4 eV per atom on average, and a compound carries its elements' errors in proportion.", "A label such as N1 counts that element's sites, in the structure's order.", "The formation energy is relative to bcc Ba, bcc Mo and N₂ molecules.", "Our list of phases has no other structure of this formula, so none was compared."], "caution": "Some of these results are doubtful; see the notes after them.", "values": {"formation_energy_eV_per_atom": -0.711, "energy_above_hull_meV_per_atom": 68, "cohesive_energy_eV_per_atom": 5.12, "band_gap_eV": 0.68, "gap_is_direct": false, "least_direct_gap_eV": 0.72, "density_g_per_cm3": 5.45, "volume_Å3_per_atom": 16.77, "magnetic_order": "none", "dimensions_of_bonding": 3, "is_polar": false, "nearest_neighbours_Å": {"N–N": 1.31, "Mo–N": 1.76, "Ba–N": 2.66}, "neighbours": {"Ba": "8 N at 2.66 to 3.29 Å", "Mo": "5 N at 1.76 to 2.07 Å and 2 Mo at 3.19 Å [MoN₅ square pyramid]", "N1": "3 Mo (1 at 2.01 and 2 at 2.07 Å) and 1 Ba at 2.70 Å", "N2": "1 Mo at 1.76 Å and 3 Ba (2 at 2.66 and 1 at 3.29 Å)", "N3": "1 N at 1.31 Å, 1 Mo at 1.93 Å (N–N–Mo 152°) and 4 Ba (2 at 2.87 and 2 at 3.11 Å)"}, "shortest_distances_of_other_pairs_Å": {"Ba–Mo": 3.7, "Ba–Ba": 3.9}, "lowest_mixture_of_other_formulas": [{"formula": "Ba2Mo2N5", "space_group": "C2/m", "share_of_atoms": 0.9, "formation_energy_eV_per_atom": -0.863, "structure_is_by_analogy": true}, {"formula": "N2", "space_group": "Pa-3", "share_of_atoms": 0.1, "formation_energy_eV_per_atom": -0.016, "structure_is_from": "the Materials Project"}], "energy_above_that_mixture_meV_per_atom": 68}, "structure": {"cell": {"a": 13.652, "b": 3.895, "c": 6.54, "beta": 105.31}, "sites": [["Ba", "4i", 0.1051, 0, 0.3149], ["Mo", "4i", 0.3388, 0, 0.1214], ["N", "4i", 0.1886, 0, 0.9846], ["N", "4i", 0.3534, 0, 0.3976], ["N", "4i", 0.4705, 0, 0.0646]], "relaxed_in": "r²SCAN", "before_relaxation": {"source": "a calculated one from the Alexandria database", "space_group": "C2/m", "cell": {"a": 13.605, "b": 3.932, "c": 6.678, "beta": 104.9}, "sites": [["Ba", "4i", 0.1088, 0, 0.3206], ["Mo", "4i", 0.339, 0, 0.1228], ["N", "4i", 0.1877, 0, 0.9837], ["N", "4i", 0.3499, 0, 0.3961], ["N", "4i", 0.4739, 0, 0.0703]]}}, "notes_on_the_results": {"notes": ["DFT reaches this structure both by itself and after a learned potential has taken the relaxation's first steps. No distortion of lower symmetry was looked for, except any that an order of spins or orbitals brings, so the crystal may be unstable against one.", "With a gap as narrow as this crystal's, r²SCAN can put the wrong valley lowest, as it does in Ge.", "Through its 8 N, Ba shares faces with 3 Ba, edges with 4 Ba and 3 Mo, and corners with 4 Mo. Through its 5 N, Mo shares edges with 3 Ba and 2 Mo, and corners with 4 Ba and 2 Mo (Mo–N–Mo 141°).", "The relaxed crystal is itself among the listed phases, one built by analogy with a form of CaMoN₃.", "No moments survive from a start with parallel spins.", "The band gap is indirect, from a point near k = (0.34, 0, −0.1) to a point near k = (0.33, 0, 0.19). At their nearest, the two edges' k-points lie 0.29 Å⁻¹ apart. The least direct gap lies at a point near k = (0.33, 0, −0.05). Here k is in the reciprocal axes of the conventional cell.", "At its size, the gap in r²SCAN is typically 20 to 40% too narrow, by our tests, and can be under half the real one."]}, "run_times": {"relaxation_and_ground_state": ["The learned potential PET-MAD, first guess at the structure, which DFT may not use (10 atoms): 13 s on 4 vCPUs (AMD EPYC).", "r²SCAN single point, 5 runs (10 atoms): from 13 s (72 k-points, spin-polarised) to 17 s (288 k-points) on 4 vCPUs (AMD EPYC), summing to 72 s.", "r²SCAN relaxation (10 atoms, 135 k-points, 8 steps): 10 s on 16 vCPUs (AMD EPYC).", "r²SCAN relaxation (10 atoms, 72 k-points, 7 steps): 15 s on 4 vCPUs (AMD EPYC).", "r²SCAN single point with band energies (10 atoms, 128 k-points, bands at 227 k-points): 10 s on 16 vCPUs (AMD EPYC).", "r²SCAN single point with band energies (10 atoms, 128 k-points, bands at 36 k-points): 13 s on 4 vCPUs (AMD EPYC).", "Together these used 13 vCPU-minutes."]}}